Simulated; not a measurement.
{"formula": "NiPaSn2S5", "space_group": "Cmc2_1", "property": "magnetic ground state among collinear orders", "method": {"name": "r²SCAN+rVV10", "program": "dft", "known_error": "On insulators without a U in our tests, it told rightly whether a magnet has a net moment or is an antiferromagnet in 124 of 135, missed measured ordered moments by 0.4 μB on average, and gave an order to 9 of 22 that really have none. Its competing phases and elements may have used any of our builds. Put on one zero, their energies agreed within 0.13 meV per atom in nine of ten, but about one magnetic run in fifty ended in another state."}, "notes": ["The moments are spins alone, and a site's is that within a sphere whose radius is about 0.4 of its atom's shortest bond.", "A label such as S1 counts that element's sites, in the structure's order.", "The values with spin–orbit coupling rest on a further run, with no atom moved and the spins started along c. All the others leave it out.", "Few compounds of Pa have been made, so a missing competing phase is likelier than usual."], "caution": "Some of these results are doubtful; see the notes after them.", "structure": {"cell": {"a": 3.961, "b": 16.986, "c": 12.587}, "sites": [["Ni", "4a", 0, 0.0747, 0], ["Pa", "4a", 0, 0.3066, 0.3945], ["Sn", "4a", 0, 0.363, 0.7409], ["Sn", "4a", 0, 0.4205, 0.0734], ["S", "4a", 0, 0.0019, 0.1535], ["S", "4a", 0, 0.1489, 0.3835], ["S", "4a", 0, 0.2008, 0.7494], ["S", "4a", 0, 0.2046, 0.033], ["S", "4a", 0, 0.459, 0.4246]], "relaxed_in": "r²SCAN+rVV10", "starting_structure": "a calculated one from the Alexandria database"}, "values": {"magnetic_order": "antiferromagnetic", "kind_of_order_is_decided_in_this_method": true, "net_moment_μB_per_formula_unit": 0.0, "site_moments_μB": {"Ni": [0.77, -0.77], "S1": [0.03, -0.03]}, "with_spin_orbit": {"sizes_of_spin_moments_μB": {"Ni": 0.76}}, "without_it_on_the_same_k_points": {"sizes_of_spin_moments_μB": {"Ni": 0.77}}, "list_of_orders": [{"order": "the ground state's order (spins opposed in all of the Ni–Ni pairs at 3.90 Å, none at 6.91 Å and half at 8.72 Å)", "energy_meV_per_magnetic_atom": -17.2}, {"order": "spins opposed in all of the Ni–Ni pairs at 3.90 Å, half at 6.91 Å and half at 8.72 Å", "energy_meV_per_magnetic_atom": -16.5}, {"order": "spins opposed in all of the Ni–Ni pairs at 3.90 Å, all at 6.91 Å and half at 8.72 Å", "energy_meV_per_magnetic_atom": -15.7}, {"order": "spins opposed in none of the Ni–Ni pairs at 3.90 Å, all at 6.91 Å and none at 8.72 Å", "energy_meV_per_magnetic_atom": -3.8}, {"order": "parallel spins", "energy_meV_per_magnetic_atom": 0}]}, "ground_state": {"method": "r²SCAN+rVV10", "program": "dft", "energy_above_hull_meV_per_atom": 78}, "notes_on_the_results": {"notes": ["By their coarse meshes of k-points, the list's energies can be several meV off.", "Spins are opposed in all of the Ni–Ni pairs at 3.96 Å. The spins form alternating (110) layers, 3.9 Å apart.", "This is the lowest state found from ten collinear starts. The list's distances and energies, per Ni, are from rougher runs with fewer k-points, on the structure relaxed from parallel spins. With the two compared states relaxed and with the full k-points, this state lies 35 meV per Ni below parallel spins. The list leaves out further states, from −3.1 up. In the list, the states at −3.8 and 0 are metals.", "This order ends lower than in the list, after a relaxation that strains the crystal by up to 1.6% and shifts atoms by up to 0.10 Å.", "The ground state's band edges weren't searched for again with spin–orbit coupling, so its gap with that may be too wide.", "Calculated moments can open a gap as narrow as this crystal's in one that is really a metal, as r²SCAN's do in TaSe₂, though a real gap may also be wider."]}}